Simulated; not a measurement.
{"material": "amorphous Al₀.₆Si₀.₄O₁.₇ on Si", "family": "amorphous insulators on silicon, germanium and other cubic channels", "design": {"channel": "Si", "host": "Al", "guest": "Si", "share": 0.4, "nitrogen": 0}, "what": "one cell of amorphous Al₀.₆Si₀.₄O₁.₇", "formula": "Al26O73Si17", "method": "Quenched from the melt with the learned potential PET-MAD, which also gave the vibrations, and relaxed with its cell in r²SCAN (our DFT code). The gap with vibrations is from one snapshot, so its difference from the gap at rest is noisy. A gap is at Γ. It passes over one filled level for every 20 anions, and up to as many empty ones that are spread over fewer than ten atoms. The optical permittivity is from r²SCAN in VASP.", "check_against_measurements": {"summary": "This method failed its check, against internal photoemission from one group on 12 channels and photoemission from seven groups on silicon. Between channels, a change in the insulator's conduction edge over the channel's valence edge was 0.68 eV off (root mean square), where 0.5 was allowed and predicting no change gives 0.70. A change of insulator was 0.69 eV off for electrons, against 0.64, and 0.87 for holes, against 0.92. Without silica, both were about twice as far off as predicting no change. Against internal photoemission, the conduction edges of insulators other than silica lay 0.5 eV too low on silicon, on average, and 0.5 eV too high on germanium. Barriers for holes were 0.7 eV too high on average, and Al₂O₃'s and HfO₂'s on silicon 0.9 to 2.3 eV too high. Nine of the alloy channels weren't compared, SiGe among them. The channel's gap, which the barrier for electrons subtracts, is unchecked, as are the density, the permittivity and the bonds.", "properties": {}}, "caveats": ["By our own rule, a cell is partly crystallised if its cations' strongest Bragg peak is over half a perfect crystal's. Glassy ones have 0.15 to 0.4 of it, and some lie between.", "The hybrid's gaps of these glasses can miss those of real films by about 2 eV either way. Silica's is 9.9 eV against a measured 8.9 (Afanas'ev and Stesmans, 2000)."], "quench_ps": 13.8, "partly_crystallised": false, "density_g_cm3": 2.255, "optical_permittivity_zz": 2.192, "gap_ev": {"r2scan": 4.991, "hse06": 6.058, "dielectric_dependent_pbe0": 8.932, "dielectric_dependent_pbe0_with_vibrations": 8.395}, "cations": {"Al": {"anions_around": 4.269, "median_bond_angstrom": 1.793}, "Si": {"anions_around": 4.0, "median_bond_angstrom": 1.624}}, "largest_force_left_ev_angstrom": 0.053, "structure_from_learned_potential": {"lattice_angstrom": [[11.989, 0.0, 0.0], [0.0, 11.989, 0.0], [0.0, 0.0, 11.989]], "sites_fractional": [["O", 0.1431, 0.8799, 0.9282], ["Si", 0.7634, 0.6178, 0.627], ["O", 0.7958, 0.6108, 0.0728], ["Al", 0.2091, 0.2452, 0.8846], ["Al", 0.9402, 0.068, 0.0959], ["O", 0.8094, 0.0976, 0.0248], ["O", 0.9768, 0.8784, 0.7871], ["Al", 0.8116, 0.4531, 0.7704], ["Al", 0.4827, 0.4318, 0.4076], ["O", 0.6909, 0.5687, 0.7312], ["O", 0.6237, 0.4501, 0.3612], ["O", 0.9248, 0.9961, 0.2371], ["O", 0.291, 0.3442, 0.8284], ["O", 0.0895, 0.4945, 0.5546], ["Si", 0.579, 0.9806, 0.1074], ["O", 0.0712, 0.1155, 0.1097], ["O", 0.6677, 0.6596, 0.2781], ["Al", 0.7844, 0.9834, 0.9328], ["O", 0.937, 0.9487, 0.9936], ["O", 0.2257, 0.9644, 0.7275], ["O", 0.5146, 0.0762, 0.6505], ["Si", 0.7368, 0.3706, 0.3364], ["O", 0.444, 0.1204, 0.8627], ["Al", 0.2737, 0.8448, 0.6371], ["O", 0.3971, 0.3515, 0.3303], ["O", 0.794, 0.0201, 0.7911], ["Al", 0.1214, 0.1586, 0.4559], ["Al", 0.9131, 0.8613, 0.2939], ["O", 0.0829, 0.5143, 0.9086], ["Si", 0.6007, 0.088, 0.5501], ["O", 0.1637, 0.6492, 0.4186], ["Al", 0.4241, 0.3857, 0.8228], ["Si", 0.0978, 0.7602, 0.4556], ["O", 0.3454, 0.9336, 0.9205], ["O", 0.6467, 0.2178, 0.5598], ["Al", 0.7916, 0.2668, 0.572], ["O", 0.9949, 0.72, 0.5416], ["O", 0.6607, 0.2754, 0.0423], ["O", 0.4096, 0.8625, 0.5981], ["O", 0.0016, 0.1501, 0.3829], ["Si", 0.1989, 0.0976, 0.6946], ["O", 0.872, 0.1885, 0.197], ["Si", 0.8244, 0.0345, 0.6623], ["O", 0.2073, 0.4427, 0.3749], ["Al", 0.6207, 0.8267, 0.8853], ["O", 0.1389, 0.1531, 0.7983], ["Al", 0.0065, 0.6279, 0.8703], ["Al", 0.5918, 0.3339, 0.6392], ["O", 0.8022, 0.7481, 0.6387], ["O", 0.8657, 0.1557, 0.625], ["O", 0.1757, 0.8377, 0.5321], ["O", 0.6516, 0.077, 0.18], ["Si", 0.615, 0.3948, 0.0091], ["Al", 0.7395, 0.1899, 0.1228], ["O", 0.6288, 0.9589, 0.9777], ["O", 0.7343, 0.3583, 0.6798], ["O", 0.0199, 0.6757, 0.7356], ["O", 0.4646, 0.5031, 0.7441], ["O", 0.6806, 0.2608, 0.2767], ["Al", 0.3765, 0.0644, 0.9786], ["Si", 0.5284, 0.8117, 0.6311], ["O", 0.2684, 0.775, 0.7687], ["O", 0.5697, 0.6932, 0.9006], ["O", 0.7872, 0.8465, 0.3794], ["O", 0.5875, 0.8559, 0.7453], ["O", 0.7214, 0.445, 0.9235], ["Si", 0.441, 0.1515, 0.7358], ["O", 0.129, 0.0963, 0.5817], ["O", 0.2688, 0.1679, 0.0003], ["Al", 0.8423, 0.7529, 0.0365], ["Al", 0.7134, 0.5486, 0.1883], ["Al", 0.0064, 0.588, 0.6176], ["O", 0.6153, 0.4828, 0.1096], ["O", 0.9313, 0.3757, 0.8209], ["O", 0.7879, 0.0926, 0.3797], ["O", 0.8855, 0.9266, 0.5977], ["O", 0.8657, 0.5778, 0.872], ["O", 0.2319, 0.2273, 0.4064], ["Al", 0.6564, 0.122, 0.3232], ["Si", 0.012, 0.8692, 0.9137], ["Al", 0.7052, 0.8015, 0.2586], ["Si", 0.1953, 0.5288, 0.4773], ["O", 0.8361, 0.7978, 0.1784], ["O", 0.9789, 0.7416, 0.9675], ["O", 0.4972, 0.279, 0.735], ["Si", 0.8989, 0.1145, 0.3086], ["O", 0.0996, 0.304, 0.9725], ["O", 0.6055, 0.8713, 0.1834], ["O", 0.4804, 0.5808, 0.4397], ["O", 0.8015, 0.4535, 0.2532], ["O", 0.7079, 0.0073, 0.5832], ["O", 0.5071, 0.6753, 0.6531], ["O", 0.8718, 0.5342, 0.6466], ["Al", 0.6194, 0.5985, 0.4045], ["Al", 0.4398, 0.5495, 0.5932], ["Al", 0.754, 0.8619, 0.5295], ["Si", 0.0127, 0.4001, 0.9277], ["O", 0.9207, 0.4295, 0.0296], ["O", 0.4565, 0.0291, 0.0951], ["O", 0.7172, 0.6019, 0.5057], ["O", 0.7677, 0.8246, 0.9329], ["O", 0.301, 0.5398, 0.5588], ["O", 0.3206, 0.1542, 0.6757], ["O", 0.5076, 0.4124, 0.5526], ["Al", 0.9457, 0.801, 0.6679], ["Al", 0.5552, 0.6135, 0.7837], ["O", 0.2167, 0.3015, 0.201], ["O", 0.0353, 0.8201, 0.353], ["Al", 0.1642, 0.2199, 0.0961], ["Si", 0.2506, 0.8835, 0.8456], ["Si", 0.8252, 0.511, 0.9827], ["Si", 0.2633, 0.3295, 0.3234], ["O", 0.504, 0.3975, 0.9402], ["O", 0.8046, 0.338, 0.4474], ["O", 0.5645, 0.0725, 0.4231], ["O", 0.6143, 0.8178, 0.5258]]}, "structure_after_r2scan": {"lattice_angstrom": [[12.155, 0.176, -0.36], [0.176, 12.179, -0.077], [-0.36, -0.077, 11.687]], "sites_fractional": [["O", 0.1463, 0.8748, 0.938], ["Si", 0.7615, 0.6204, 0.6247], ["O", 0.8054, 0.61, 0.0805], ["Al", 0.2146, 0.2541, 0.8793], ["Al", 0.9428, 0.0656, 0.0993], ["O", 0.8109, 0.0911, 0.0225], ["O", 0.9761, 0.8721, 0.794], ["Al", 0.8094, 0.4569, 0.7684], ["Al", 0.4812, 0.4331, 0.3968], ["O", 0.6938, 0.572, 0.7288], ["O", 0.6183, 0.4519, 0.3531], ["O", 0.9263, 0.9998, 0.2445], ["O", 0.2945, 0.35, 0.8269], ["O", 0.093, 0.4958, 0.5618], ["Si", 0.5843, 0.9849, 0.1057], ["O", 0.0711, 0.1139, 0.1026], ["O", 0.6648, 0.6619, 0.2733], ["Al", 0.7861, 0.975, 0.9341], ["O", 0.9403, 0.941, 0.0038], ["O", 0.2245, 0.9639, 0.7344], ["O", 0.5138, 0.0782, 0.6422], ["Si", 0.733, 0.3727, 0.3388], ["O", 0.4456, 0.1199, 0.8595], ["Al", 0.2731, 0.8415, 0.6449], ["O", 0.3904, 0.3515, 0.3261], ["O", 0.7922, 0.013, 0.7922], ["Al", 0.1301, 0.1599, 0.4522], ["Al", 0.9042, 0.8685, 0.3002], ["O", 0.0828, 0.5109, 0.9158], ["Si", 0.5985, 0.0908, 0.5449], ["O", 0.1493, 0.6419, 0.4159], ["Al", 0.4242, 0.3898, 0.8146], ["Si", 0.0884, 0.7525, 0.4593], ["O", 0.3431, 0.9408, 0.9336], ["O", 0.6437, 0.2168, 0.5632], ["Al", 0.7862, 0.2631, 0.5805], ["O", 0.9877, 0.7147, 0.5417], ["O", 0.6736, 0.2789, 0.0326], ["O", 0.402, 0.8601, 0.5979], ["O", 0.0048, 0.162, 0.3848], ["Si", 0.2024, 0.0935, 0.6912], ["O", 0.8738, 0.1896, 0.1968], ["Si", 0.822, 0.03, 0.6635], ["O", 0.2001, 0.4369, 0.3775], ["Al", 0.6235, 0.8241, 0.8868], ["O", 0.1459, 0.1626, 0.7879], ["Al", 0.0066, 0.6254, 0.8783], ["Al", 0.5879, 0.3337, 0.64], ["O", 0.7993, 0.7479, 0.6396], ["O", 0.8605, 0.15, 0.633], ["O", 0.1683, 0.8231, 0.543], ["O", 0.6631, 0.0776, 0.1763], ["Si", 0.6259, 0.3978, 0.0031], ["Al", 0.7437, 0.1861, 0.1163], ["O", 0.6309, 0.9551, 0.9768], ["O", 0.729, 0.3584, 0.6851], ["O", 0.016, 0.6712, 0.7413], ["O", 0.471, 0.504, 0.7388], ["O", 0.6816, 0.264, 0.2732], ["Al", 0.3796, 0.0725, 0.9774], ["Si", 0.524, 0.8109, 0.6267], ["O", 0.2747, 0.7774, 0.7803], ["O", 0.5766, 0.6932, 0.9014], ["O", 0.7814, 0.8502, 0.382], ["O", 0.5861, 0.8549, 0.7444], ["O", 0.7275, 0.4496, 0.9217], ["Si", 0.4412, 0.1514, 0.7294], ["O", 0.1345, 0.0837, 0.571], ["O", 0.2711, 0.1722, 0.9981], ["Al", 0.8477, 0.7496, 0.0405], ["Al", 0.7216, 0.552, 0.1902], ["Al", 0.0025, 0.5847, 0.6189], ["O", 0.6261, 0.4852, 0.106], ["O", 0.9301, 0.3787, 0.8181], ["O", 0.7939, 0.1, 0.3845], ["O", 0.88, 0.9218, 0.5991], ["O", 0.8676, 0.5793, 0.8774], ["O", 0.2383, 0.2268, 0.4103], ["Al", 0.6621, 0.1286, 0.3205], ["Si", 0.0159, 0.8632, 0.9246], ["Al", 0.7018, 0.8008, 0.2576], ["Si", 0.1901, 0.5267, 0.4791], ["O", 0.83, 0.801, 0.1811], ["O", 0.9839, 0.7385, 0.9779], ["O", 0.4901, 0.2786, 0.7267], ["Si", 0.9002, 0.1196, 0.3135], ["O", 0.1034, 0.303, 0.9673], ["O", 0.6021, 0.8767, 0.1839], ["O", 0.474, 0.5804, 0.4276], ["O", 0.8018, 0.4548, 0.2657], ["O", 0.7039, 0.0066, 0.5797], ["O", 0.5076, 0.6756, 0.647], ["O", 0.8692, 0.5346, 0.6441], ["Al", 0.6095, 0.5995, 0.3943], ["Al", 0.4413, 0.5517, 0.5842], ["Al", 0.7447, 0.8609, 0.5315], ["Si", 0.0142, 0.4003, 0.9291], ["O", 0.9285, 0.4282, 0.0341], ["O", 0.4666, 0.0437, 0.0961], ["O", 0.7088, 0.6065, 0.5004], ["O", 0.7706, 0.8209, 0.933], ["O", 0.3019, 0.5429, 0.5566], ["O", 0.3196, 0.1471, 0.6678], ["O", 0.5093, 0.4154, 0.5455], ["Al", 0.9428, 0.7966, 0.6704], ["Al", 0.56, 0.6131, 0.7814], ["O", 0.2083, 0.2975, 0.1994], ["O", 0.0267, 0.8183, 0.3557], ["Al", 0.1616, 0.2145, 0.0892], ["Si", 0.2502, 0.8848, 0.8569], ["Si", 0.8317, 0.5115, 0.9872], ["Si", 0.2596, 0.3273, 0.3245], ["O", 0.512, 0.3994, 0.9331], ["O", 0.7966, 0.3378, 0.4577], ["O", 0.5672, 0.08, 0.411], ["O", 0.6059, 0.8204, 0.522]]}, "run_times": ["r²SCAN and HSE06 on the channel's crystal in our DFT code (8 atoms): 26 s on 16 vCPUs (Intel Xeon).", "melt, quench and vibrations of the glass with PET-MAD, 6 runs (116 atoms): 2,317 to 2,415 s each on 4 vCPUs (AMD EPYC).", "r²SCAN relaxation of the glass in our DFT code, 6 runs (116 atoms): 118 to 211 s each on 16 vCPUs (AMD EPYC, Intel Xeon).", "levels of the glass in our DFT code, once with HSE06 and twice with dielectric-dependent PBE0, 6 runs (116 atoms): 167 to 314 s each on 16 vCPUs (AMD EPYC, Intel Xeon).", "melt and quench of the insulator on the channel with PET-MAD, 10 runs (239 atoms): 591 to 939 s each on 16 vCPUs (Intel Xeon).", "r²SCAN relaxation of the stack in our DFT code, 10 runs (239 atoms): 81 to 166 s each on 16 vCPUs (AMD EPYC)."]}